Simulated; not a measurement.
{"formula": "RbLu2CuSeS3", "space_group": "Cmcm", "property": "spin–orbit splittings at the band edges", "method": {"name": "r²SCAN with spin–orbit coupling", "program": "dft", "known_error": "In our tests on 11 semiconductors with no atom heavier than tellurium, r²SCAN's split-off energies were typically 5% under the measured ones (in Carrier and Wei, arXiv:cond-mat/0403409), while its gaps are usually too narrow, and its spin splittings have had only one test against measurement (Sakano et al., arXiv:1205.3005)."}, "notes": ["The bands, and so the gap, were made self-consistent with spin–orbit coupling, with no atom moved.", "The crystal has an inversion, which with time reversal keeps every level twofold, so no band's spins are split.", "Coordinates of k are in the reciprocal axes of the conventional cell.", "The remaining notes are on the crystal's structure and ground state.", "r²SCAN puts Cu's and Ag's filled d levels too high, so such a compound's gap is typically 0.6 to 1.1 eV too narrow, and can close."], "structure": {"cell": {"a": 3.948, "b": 13.608, "c": 13.747}, "sites": [["Rb", "4c", 0, 0.1176, 0.25], ["Lu", "8f", 0, 0.3663, 0.0586], ["Cu", "4c", 0, 0.8306, 0.25], ["Se", "4c", 0, 0.4318, 0.25], ["S", "4a", 0, 0, 0], ["S", "8f", 0, 0.2567, 0.6052]], "relaxed_in": "r²SCAN", "starting_structure": "a calculated one from the Open Quantum Materials Database"}, "values": {"r²SCAN_gap_without_the_coupling_eV": 1.14, "r²SCAN_gap_with_the_coupling_eV": 1.13, "valence_top_at": "Γ", "conduction_bottom_at": "zone-boundary point k = (0, 1, 0)", "valence_spin_splitting_meV": 0, "valence_spin_splitting_coefficient_α_eV_Å": 0, "conduction_spin_splitting_meV": 0, "conduction_spin_splitting_coefficient_α_eV_Å": 0}, "ground_state": {"method": "r²SCAN", "program": "dft", "energy_above_hull_meV_per_atom": 9, "magnetic_order": "none"}, "notes_on_the_results": {"notes": ["Without the coupling, neither edge is a threefold level that lies clear of the other bands, so no split-off energy is given."]}, "run_times": {"this_property": ["r²SCAN+SOC single point with band energies (16 atoms, 24 k-points, with a search for the band edges over many further k-points): 15 s on 16 vCPUs (AMD EPYC)."]}}